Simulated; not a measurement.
{"material": "amorphous Si₀.₉P₀.₁O₂.₀₅ on 4H-SiC", "family": "amorphous insulators on GaN and silicon carbide", "design": {"channel": "4H-SiC", "host": "Si", "guest": "P", "share": 0.1, "nitrogen": 0}, "what": "one cell of amorphous Si₀.₉P₀.₁O₂.₀₅", "formula": "O78P4Si34", "method": "Quenched from the melt with the learned potential PET-MAD, which also gave the vibrations, and relaxed with its cell in r²SCAN (our DFT code). The gap with vibrations is from one snapshot, so its difference from the gap at rest is noisy. A gap is at Γ. It passes over one filled level for every 20 anions, and up to as many empty ones that are spread over fewer than ten atoms. The optical permittivity is from r²SCAN in VASP.", "check_against_measurements": {"summary": "Barriers for holes were compared with 18 photoemission values from three groups, mostly of simple oxides on GaN. A change of insulator within one group's values was 0.63 eV off, against 1.03 eV for predicting no change, but among the metal oxides alone it was hardly better than predicting no change. Barriers for electrons failed the same check (1.6 eV off, no better than no change), and oxynitrides, the interface's own dipole and the other properties are unchecked.", "properties": {"barrier for holes": {"bar": "missed, with an error in a change of 0.63 eV, where 0.5 was allowed and predicting no change gives 1.03", "least_change_taken_as_resolved": "0.65 eV"}}, "failed": {"barrier for electrons": "an error in a change of 1.63 eV, against a bar of 0.50 and 1.60 for predicting no change"}}, "known_limit": "Against 12 measured cases on GaN and SiC, ten of this method's conduction edges were within about 0.8 eV, as often high as low. MgO's was about 3 eV too low, and that of an oxide of Al and Ti 1.5 eV too high. So a change in the barrier for electrons between insulators was no better than predicting none.", "caveats": ["By our own rule, a cell is partly crystallised if its cations' strongest Bragg peak is over half a perfect crystal's. Glassy ones have 0.15 to 0.4 of it, and some lie between.", "The hybrid's gaps of these glasses can miss those of real films by about 2 eV either way. Silica's is 9.9 eV against a measured 8.9 (Afanas'ev and Stesmans, 2000), and MgO's barriers on GaN are 2.3 eV for holes and 0.1 for electrons, against a measured 1.2 and 2.8 (Supardan and colleagues, 2019)."], "quench_ps": 13.8, "partly_crystallised": false, "density_g_cm3": 2.251, "optical_permittivity_zz": 2.16, "gap_ev": {"r2scan": 5.427, "hse06": 6.467, "dielectric_dependent_pbe0": 9.297, "dielectric_dependent_pbe0_with_vibrations": 9.093}, "cations": {"P": {"anions_around": 4.0, "median_bond_angstrom": 1.544}, "Si": {"anions_around": 3.971, "median_bond_angstrom": 1.618}}, "largest_force_left_ev_angstrom": 0.045, "structure_from_learned_potential": {"lattice_angstrom": [[11.983, 0.0, 0.0], [0.0, 11.983, 0.0], [0.0, 0.0, 11.983]], "sites_fractional": [["O", 0.3924, 0.2453, 0.6271], ["O", 0.8796, 0.4987, 0.0394], ["O", 0.7278, 0.5092, 0.7834], ["O", 0.2975, 0.4257, 0.0883], ["Si", 0.3194, 0.5189, 0.5431], ["O", 0.4167, 0.2083, 0.8404], ["O", 0.5168, 0.9216, 0.083], ["Si", 0.0667, 0.0704, 0.226], ["Si", 0.969, 0.5096, 0.9413], ["Si", 0.6662, 0.7326, 0.4616], ["O", 0.9843, 0.0096, 0.7788], ["Si", 0.6935, 0.9037, 0.7896], ["Si", 0.199, 0.7511, 0.0469], ["O", 0.407, 0.1165, 0.3012], ["Si", 0.8154, 0.2277, 0.6002], ["O", 0.856, 0.5418, 0.4201], ["Si", 0.8407, 0.4622, 0.7254], ["Si", 0.756, 0.5312, 0.0824], ["Si", 0.1391, 0.2552, 0.8301], ["Si", 0.8761, 0.6243, 0.5283], ["O", 0.8975, 0.5513, 0.6396], ["O", 0.8497, 0.152, 0.7041], ["O", 0.8354, 0.1175, 0.9187], ["O", 0.8915, 0.8903, 0.3845], ["Si", 0.9729, 0.8493, 0.4848], ["Si", 0.0777, 0.7019, 0.8334], ["O", 0.4338, 0.3221, 0.2436], ["O", 0.0975, 0.8039, 0.1215], ["O", 0.7472, 0.497, 0.2141], ["O", 0.9867, 0.9684, 0.1831], ["O", 0.1726, 0.7535, 0.9148], ["P", 0.1986, 0.3634, 0.4007], ["O", 0.9982, 0.1577, 0.3025], ["O", 0.3429, 0.648, 0.5233], ["O", 0.0279, 0.7944, 0.7527], ["O", 0.089, 0.4653, 0.9917], ["Si", 0.5125, 0.7154, 0.8233], ["Si", 0.427, 0.8522, 0.0283], ["O", 0.3985, 0.8583, 0.5702], ["O", 0.3667, 0.0376, 0.6967], ["O", 0.7057, 0.1652, 0.5496], ["O", 0.6669, 0.9759, 0.6775], ["O", 0.9749, 0.7133, 0.4995], ["O", 0.8697, 0.6736, 0.2458], ["O", 0.2906, 0.0196, 0.4892], ["Si", 0.8099, 0.7535, 0.1527], ["O", 0.5041, 0.2569, 0.4259], ["O", 0.6714, 0.9769, 0.9], ["O", 0.1871, 0.2438, 0.9578], ["O", 0.4363, 0.6973, 0.713], ["O", 0.2962, 0.2115, 0.1255], ["O", 0.1669, 0.0235, 0.3032], ["Si", 0.2172, 0.506, 0.0153], ["Si", 0.9397, 0.8933, 0.7307], ["O", 0.6228, 0.1882, 0.9377], ["O", 0.8073, 0.3537, 0.6508], ["O", 0.2139, 0.622, 0.0833], ["O", 0.1009, 0.8935, 0.4658], ["O", 0.6781, 0.8618, 0.4242], ["O", 0.1467, 0.3813, 0.7849], ["O", 0.746, 0.0461, 0.314], ["P", 0.2192, 0.1479, 0.0414], ["Si", 0.711, 0.0882, 0.9672], ["O", 0.6673, 0.4726, 0.9996], ["P", 0.4853, 0.2094, 0.3018], ["O", 0.9046, 0.229, 0.4987], ["O", 0.0945, 0.1135, 0.491], ["O", 0.8099, 0.2434, 0.2146], ["O", 0.9255, 0.9055, 0.5973], ["O", 0.9274, 0.4435, 0.8293], ["O", 0.1107, 0.1329, 0.1139], ["O", 0.0801, 0.3248, 0.423], ["O", 0.2156, 0.4787, 0.4558], ["O", 0.5495, 0.71, 0.5215], ["Si", 0.3487, 0.1667, 0.7312], ["Si", 0.2118, 0.4986, 0.777], ["Si", 0.3939, 0.9916, 0.5715], ["Si", 0.7271, 0.1437, 0.2177], ["O", 0.0124, 0.2171, 0.8339], ["O", 0.1318, 0.6043, 0.7557], ["Si", 0.3152, 0.3319, 0.1803], ["Si", 0.92, 0.1216, 0.8146], ["O", 0.5998, 0.1968, 0.2504], ["Si", 0.4078, 0.3014, 0.5083], ["O", 0.5641, 0.3712, 0.8331], ["Si", 0.6267, 0.485, 0.8706], ["O", 0.4212, 0.4359, 0.5113], ["O", 0.7456, 0.8499, 0.2182], ["O", 0.2777, 0.5167, 0.8939], ["Si", 0.5506, 0.2364, 0.8362], ["O", 0.5884, 0.1754, 0.7219], ["O", 0.6172, 0.7927, 0.7912], ["Si", 0.766, 0.9162, 0.3347], ["O", 0.5134, 0.0505, 0.5434], ["O", 0.2698, 0.0486, 0.9934], ["O", 0.0339, 0.9458, 0.9766], ["O", 0.8989, 0.8159, 0.0713], ["O", 0.4375, 0.7774, 0.9172], ["O", 0.9836, 0.641, 0.9096], ["O", 0.2822, 0.2801, 0.4499], ["Si", 0.4337, 0.7311, 0.5833], ["O", 0.5455, 0.5924, 0.8659], ["O", 0.6776, 0.6491, 0.3552], ["O", 0.3092, 0.8189, 0.0816], ["Si", 0.6187, 0.0894, 0.6219], ["Si", 0.1667, 0.009, 0.4388], ["P", 0.0056, 0.8887, 0.0796], ["O", 0.2908, 0.489, 0.6693], ["O", 0.2166, 0.1822, 0.7485], ["O", 0.738, 0.6679, 0.0756], ["Si", 0.0129, 0.2006, 0.4288], ["O", 0.7141, 0.0752, 0.0996], ["O", 0.2175, 0.3684, 0.2743], ["O", 0.7641, 0.6983, 0.5487], ["O", 0.8211, 0.8618, 0.7856], ["Si", 0.7884, 0.5837, 0.3097]]}, "structure_after_r2scan": {"lattice_angstrom": [[12.252, -0.23, -0.31], [-0.23, 11.915, -0.207], [-0.31, -0.207, 11.771]], "sites_fractional": [["O", 0.3914, 0.2434, 0.6323], ["O", 0.8954, 0.5007, 0.0485], ["O", 0.7321, 0.5033, 0.7732], ["O", 0.2979, 0.4383, 0.1015], ["Si", 0.3192, 0.5158, 0.5434], ["O", 0.4256, 0.2048, 0.8482], ["O", 0.4933, 0.9882, 0.9849], ["Si", 0.0618, 0.0713, 0.219], ["Si", 0.9788, 0.5156, 0.9484], ["Si", 0.6581, 0.72, 0.4549], ["O", 0.9791, 0.0149, 0.8017], ["Si", 0.7032, 0.9087, 0.7921], ["Si", 0.2217, 0.7709, 0.0449], ["O", 0.3984, 0.1121, 0.2882], ["Si", 0.8134, 0.2157, 0.5999], ["O", 0.8384, 0.5274, 0.4323], ["Si", 0.8449, 0.4599, 0.7248], ["Si", 0.7705, 0.5226, 0.0797], ["Si", 0.1374, 0.2638, 0.8188], ["Si", 0.8658, 0.6241, 0.5337], ["O", 0.8963, 0.5571, 0.6473], ["O", 0.8338, 0.1402, 0.7097], ["O", 0.8542, 0.151, 0.9328], ["O", 0.8861, 0.8991, 0.3856], ["Si", 0.9679, 0.8532, 0.4857], ["Si", 0.0805, 0.7105, 0.835], ["O", 0.4286, 0.3217, 0.2476], ["O", 0.1312, 0.8333, 0.119], ["O", 0.748, 0.4835, 0.2076], ["O", 0.9878, 0.9679, 0.1596], ["O", 0.184, 0.7669, 0.9119], ["P", 0.1939, 0.3502, 0.3982], ["O", 0.9858, 0.1429, 0.2989], ["O", 0.3462, 0.6425, 0.5148], ["O", 0.0266, 0.7974, 0.7515], ["O", 0.0982, 0.4775, 0.9999], ["Si", 0.5265, 0.7113, 0.8255], ["Si", 0.4311, 0.8772, 0.9921], ["O", 0.3871, 0.8531, 0.5762], ["O", 0.3594, 0.0371, 0.6979], ["O", 0.6994, 0.1553, 0.5467], ["O", 0.6587, 0.9697, 0.6777], ["O", 0.9594, 0.7172, 0.5024], ["O", 0.8389, 0.6728, 0.2831], ["O", 0.2846, 0.0132, 0.4852], ["Si", 0.8204, 0.7418, 0.1692], ["O", 0.4946, 0.2506, 0.4309], ["O", 0.7092, 0.9915, 0.9035], ["O", 0.1674, 0.2552, 0.9556], ["O", 0.4507, 0.694, 0.7094], ["O", 0.2938, 0.2147, 0.1094], ["O", 0.1606, 0.0251, 0.2975], ["Si", 0.2258, 0.5203, 0.0228], ["Si", 0.9419, 0.8973, 0.7369], ["O", 0.6407, 0.1999, 0.9358], ["O", 0.8162, 0.3456, 0.6484], ["O", 0.2336, 0.6433, 0.0864], ["O", 0.0936, 0.8885, 0.4564], ["O", 0.6787, 0.8397, 0.3984], ["O", 0.1469, 0.3901, 0.7773], ["O", 0.727, 0.0393, 0.3166], ["P", 0.1985, 0.156, 0.0338], ["Si", 0.7321, 0.1107, 0.9749], ["O", 0.686, 0.4613, 0.9876], ["P", 0.4778, 0.2063, 0.3001], ["O", 0.9086, 0.2076, 0.5102], ["O", 0.0931, 0.1086, 0.489], ["O", 0.7989, 0.255, 0.2906], ["O", 0.9382, 0.9187, 0.6012], ["O", 0.9297, 0.4453, 0.8346], ["O", 0.1029, 0.1506, 0.1183], ["O", 0.0771, 0.3135, 0.4199], ["O", 0.2152, 0.4691, 0.4528], ["O", 0.5456, 0.7241, 0.5163], ["Si", 0.3489, 0.1672, 0.7366], ["Si", 0.2121, 0.5096, 0.7772], ["Si", 0.3855, 0.9868, 0.5725], ["Si", 0.7233, 0.1568, 0.244], ["O", 0.0121, 0.227, 0.8012], ["O", 0.1324, 0.6117, 0.7567], ["Si", 0.3119, 0.3325, 0.1797], ["Si", 0.9188, 0.1313, 0.8176], ["O", 0.5891, 0.1955, 0.252], ["Si", 0.4024, 0.296, 0.5119], ["O", 0.5652, 0.3688, 0.8206], ["Si", 0.6366, 0.4806, 0.86], ["O", 0.4162, 0.4316, 0.5183], ["O", 0.7618, 0.8563, 0.1972], ["O", 0.2799, 0.5258, 0.8995], ["Si", 0.5562, 0.2341, 0.8362], ["O", 0.5853, 0.1694, 0.7203], ["O", 0.6253, 0.7992, 0.8095], ["Si", 0.7635, 0.9136, 0.3263], ["O", 0.5039, 0.0415, 0.5427], ["O", 0.2222, 0.05, 0.9773], ["O", 0.9869, 0.876, 0.9626], ["O", 0.9451, 0.7653, 0.1342], ["O", 0.4511, 0.7616, 0.9234], ["O", 0.9958, 0.6459, 0.9149], ["O", 0.2767, 0.2706, 0.4502], ["Si", 0.435, 0.7313, 0.5799], ["O", 0.563, 0.5896, 0.8623], ["O", 0.6526, 0.6144, 0.3616], ["O", 0.3333, 0.845, 0.0715], ["Si", 0.6141, 0.082, 0.6203], ["Si", 0.1605, 0.0055, 0.4343], ["P", 0.011, 0.8626, 0.0832], ["O", 0.29, 0.5007, 0.672], ["O", 0.2219, 0.1899, 0.7516], ["O", 0.7548, 0.659, 0.0754], ["Si", 0.0051, 0.1893, 0.4287], ["O", 0.7324, 0.1084, 0.1105], ["O", 0.2111, 0.3501, 0.27], ["O", 0.7554, 0.6945, 0.5484], ["O", 0.821, 0.8588, 0.7705], ["Si", 0.767, 0.5637, 0.3205]]}, "run_times": ["r²SCAN and HSE06 on the channel's crystal in our DFT code (8 atoms): 8 s on 16 vCPUs (Intel Xeon).", "melt, quench and vibrations of the glass with PET-MAD, 6 runs (116 atoms): 1,612 to 3,331 s each on 4 vCPUs (AMD EPYC, Intel Xeon).", "r²SCAN relaxation of the glass in our DFT code, 6 runs (116 atoms): 200 to 483 s each on 16 vCPUs (AMD EPYC).", "levels of the glass in our DFT code, once with HSE06 and twice with dielectric-dependent PBE0, 6 runs (116 atoms): 255 to 432 s each on 16 vCPUs (AMD EPYC, Intel Xeon).", "melt and quench of the insulator on the channel with PET-MAD, 10 runs (287 atoms): 837 to 2,538 s each on 16 vCPUs (AMD EPYC, Intel Xeon).", "r²SCAN relaxation of the stack in our DFT code, 10 runs (383 atoms): 173 to 317 s each on 16 vCPUs (AMD EPYC)."]}